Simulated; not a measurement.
{"formula": "V6CoGe", "space_group": "Pm-3", "property": "magnetic moments under pressure", "method": {"name": "r²SCAN, from cells of slightly less and more volume with the shape and atoms relaxed, at 0 K", "program": "dft", "known_error": "In our tests of r²SCAN on three strongly magnetic metals, the net moment's fall with pressure was within 12% of the measured one in two of them, but three times too small in YFe₂, and in 29 crystals whose d ln m/d ln V was 1 or more, another meta-GGA found no magnetic order in half, and typically differed by a factor of two in the rest."}, "notes": ["The remaining notes are on the crystal's structure and ground state.", "r²SCAN puts the magnetic metals Cr, Fe and Co too low in energy beside many of their compounds, so one that has been made can seem unstable, most of all where that element is among its competing phases.", "r²SCAN can give a metal moments that are too large, or that the real one lacks, and can choose the wrong order."], "caution": "The crystal's structure or ground state is in some doubt; see the notes after the results.", "structure": {"cell": {"a": 4.683}, "sites": [["V", "6f", 0.2432, 0, 0.5], ["Co", "1a", 0, 0, 0], ["Ge", "1b", 0.5, 0.5, 0.5]], "relaxed_in": "r²SCAN", "starting_structure": "a calculated one, made by putting other elements into a structure from the Materials Project or the Crystallography Open Database and relaxing it with the learned potential PET-OMat"}, "values": {"log_moment_slope_with_log_volume": 7.54, "hydrostatic_bulk_modulus_GPa": 196}, "ground_state": {"method": "r²SCAN", "program": "dft", "energy_above_hull_meV_per_atom": 39, "magnetic_order": "antiferromagnetic"}, "notes_on_the_results": {"notes": ["With 2% less and more volume (steps of 0.02 in ln V), and the shape and atoms relaxed, in the same magnetic order, the pressure changes by +4.10 and −3.73 GPa, which is a bulk modulus of 196 GPa.", "The integral of the spin density's size, which is 0.29 μB per atom, changes by −14.41% when squeezed and by +15.74% when stretched, so d ln m/d ln V is 7.54.", "The remaining notes are on the crystal's structure and ground state.", "In its magnetic order, a distortion strains the crystal by up to 0.3%, which is averaged out in the structure that is given."]}, "run_times": {"this_property": ["r²SCAN relaxation in a fixed cell, 8 runs (16 atoms, 448 k-points, spin-polarised): from 60 s to 2.9 min (both of those: 3 steps) on 16 vCPUs, summing to 14 min."]}}